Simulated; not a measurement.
{"formula": "Ba3CaIr2O9", "space_group": "C2/c", "property": "band gap", "method": {"name": "HSE06, without phonons or spin–orbit coupling", "program": "dft", "known_error": "In our one test on a magnet of a 4d or 5d metal HSE06's gap was about 2 eV wider than the measured one, and in 44 magnetic insulators of 3d metals it missed by 0.7 eV on average."}, "notes": ["Whether the gap is direct is judged in the zone of the magnetic cell, which is twice as large as the crystal's primitive cell and folds its bands.", "HSE06 with spin–orbit coupling isn't set up here for magnets.", "Spin–orbit coupling, which is left out, may change this gap.", "An atomic sphere holds only a third to three quarters of a 4d or 5d ion's spin.", "The remaining notes are on the crystal's structure and ground state.", "The crystal's structure is within 0.1 Å of space group P6_3/mmc.", "Without a U, r²SCAN can turn an insulating oxide or halide with moments into a metal.", "The magnetic orders were compared without spin–orbit coupling, which is strong on Ir, and can change which is lowest.", "r²SCAN can give a metal moments that are too large, or that the real one lacks, and can choose the wrong order."], "caution": "Some of these results are doubtful; see the notes after them.", "values": {"band_gap_eV": 1.0, "gap_type": "indirect", "least_direct_gap_eV": 1.06, "band_gap_with_spin_orbit_eV": null, "sizes_of_the_largest_moments_within_atomic_spheres_μB": {"Ir": 0.55, "O": 0.12}}, "structure": {"cell": {"a": 5.895, "b": 10.217, "c": 14.572, "beta": 90.3}, "sites": [["Ba", "4e", 0, -0.0001, 0.25], ["Ba", "8f", 0.001, 0.3333, 0.5863], ["Ca", "4a", 0, 0, 0], ["Ir", "8f", 0.0022, 0.3332, 0.1638], ["O", "4e", 0, 0.4886, 0.25], ["O", "8f", 0.0041, 0.1795, 0.0882], ["O", "8f", 0.2268, 0.4103, 0.4131], ["O", "8f", 0.2334, 0.2554, 0.2515], ["O", "8f", 0.2354, 0.4104, 0.09]], "relaxed_in": "r²SCAN", "starting_structure": "a calculated one from the Materials Project"}, "ground_state": {"method": "r²SCAN", "program": "dft", "energy_above_hull_meV_per_atom": 8, "band_gap_eV": 0.0, "band_gap_with_spin_orbit_eV": 0.0, "magnetic_order": "antiferromagnetic"}, "notes_on_the_results": {"notes": ["HSE06 can hold up moments and open a false gap in a compound of a 4d or 5d metal that is really a metal, as many ruthenates and molybdates are.", "The structure was relaxed as a metal's, since r²SCAN leaves it no gap.", "The remaining notes are on the crystal's structure and ground state.", "Another structure of this formula, one from the Materials Project in space group P-3m1, lies 5 meV per atom below the crystal.", "In its magnetic order, a distortion strains the crystal by up to 0.5% and shifts atoms by up to 0.06 Å, which is averaged out in the structure that is given.", "Spin–orbit coupling takes the ground state's density of states at the Fermi level from 0.22 to 0.52 per eV per atom. So large a change may come from a sharp peak, and is then unreliable.", "By the formula's charges, its Ir has four 5d electrons, and in an octahedron spin–orbit coupling usually leaves such an ion with no moment (J = 0). So the real crystal may well have no moments on Ir, and no order of them. In our tests K₂OsBr₆ and Ba₂YIrO₆ kept their moments even with the coupling, though both are really non-magnetic (Warzanowski et al., doi:10.1103/PhysRevB.108.125120, 2023; and Hammerath et al., arXiv:1707.06027, 2017)."]}, "run_times": {"this_property": ["HSE06 single point with band energies, 2 runs (60 atoms, 8 k-points, spin-polarised): 2.9 h (bands at 6 k-points) and 3.0 h (bands at 7 k-points) on 32 vCPUs (AMD EPYC)."]}}